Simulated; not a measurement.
{"film": "amorphous In₂O₃", "defect": "one H in an oxygen vacancy", "method": "Plane-wave PAW DFT in VASP 6.6.1, with the potentials In_d, Ga_d_GW, Zn, O and H, at 450 eV, in a periodic amorphous cell of about 72 metal atoms, made self-consistent at the one k-point (¼, ¼, ¼). Each run begins with a rough one in PBEsol, which in a charged cell gives a BRMIX warning, as it starts from neutral atoms. Every run is a single point at a structure that r²SCAN relaxed in our DFT code, in a cell that a learned potential had quenched. A defect's structure is a minimum from a search about one site. It needn't be the lowest there, nor its charge the stable one. The cell has one defect for about 100 O, and a uniform background cancels any charge. Its O are matched to the perfect film's by the least movement, which also names any vacant site, and a distance from the defect is from the nearest of that site and its H. r²SCAN and LAK are meta-GGAs, and HSE06 is a screened hybrid. A shift is a core electron's binding energy, as XPS sees it, less its element's mean in the perfect cell. An initial-state shift has no hole, and is that of the depth of r²SCAN's 1s level, for the metals too. A shift with the hole comes from the cost in total energy of taking an electron from one atom's O 1s, In 3d, Ga 2p or Zn 2p shell and out of the cell, while the valence electrons relax, without spin, and the atoms and the other core electrons are held. That cost less the 1s level's depth is set against its mean over eight O, or two atoms of that metal, drawn at random from the perfect cell, and the difference is added to the initial-state shift. A defect's cell is aligned with the perfect one on the levels of the half of the atoms that lie furthest from the defect. The atoms described are any hydroxyl's O, the nearest metal to any H on metal and, where electrons are trapped, the nearby metal or pair of metals whose spheres gain most s electrons in r²SCAN. Beside an H, those must also match the metals that hold the electrons in our DFT code. If that leaves no O or no metal, the most changed one is added, which is that within 4 Å whose 1s level the defect moves most, up or down. In, Ga and Zn count as bonded to O within 2.65, 2.35 and 2.5 Å, and to H within 2.45, 2.2 and 2.25, and H to O within 1.3.", "film's_making": "The film is modelled by 7 cubic, periodic and stoichiometric cells of 180 atoms, with no surface and no hydrogen of their own. A learned potential cooled each from a melt, at 30 K/ps from 1,900 to 700 K, at no pressure. Most compositions were cooled more slowly, but those like this one then tend to crystallise. 5 more of this film's cells were dropped for beginning to crystallise. r²SCAN relaxed the cells to zero pressure, though a cube keeps a shear stress of about 1 GPa, and aged them: it put a vacancy (neutral, and +2) or a proton at each O, or a hydride beside each metal atom, relaxed, undid that and relaxed again, and kept any form that was over 0.04 eV lower with no O–O or metal–metal bond. A wider search can still find lower ones. A sputtered or ALD film isn't made so, and its structure may differ.", "known_errors": "An initial-state shift can have the wrong sign beside a defect: in our first 450 or so defects, r²SCAN's hole added 0.4 to 1.0 eV at a hydroxyl, and took 0.3 to 1.0 eV from a metal with trapped electrons, 0.2 ± 0.1 from a hydride's metal and 0.1 ± 0.2 from an O beside a vacancy. Beside a charged defect that was alone, with no free carriers, the shifts would be roughly 0.2 eV higher for each positive charge and lower for each negative one, which can be 100% of them, and that isn't added. The few drawn atoms leave the zero of the shifts with a hole unsure by about 0.04 eV, or 8% of a shift of 0.5 eV. In five defects' cells, a cutoff of 600 eV or four k-points moved r²SCAN's shifts by at most 0.01 eV, or 2% of their mean size. Between gases, such shifts were within about 5% of those of PySCF with all electrons, though each metal had only two or three gases. No larger cell was tried, and no second code has repeated a film.", "lab_check": "Against hydroxyls' measured O 1s shifts in eight crystalline hydroxides and oxyhydroxides, r²SCAN's were 14% (0.16 eV) off on average, mostly too small, which passes our bar of 25%. LAK's and HSE06's were 12% off. In amorphous InGaZnO₄, ZnGa₂O₄ and ZnAl₂O₄, seven separations of O 1s from a metal's line, less the same in that metal's own oxide, were 92% (0.23 eV) off in r²SCAN, which misses that bar, though the sources themselves scatter by 0.1 to 0.3 eV. The shifts of metal–metal bonds in GaSe and InSe had the right sign and were 33% too small, but are too few for a test. No shift at a vacancy or a hydride was checked.", "series": "XPS shifts: single H atoms in oxygen vacancies in amorphous In₂O₃", "cell": {"name": "cell 2, site 78", "atoms_with_no_defect": "In72 O108", "side_Å": 13.55, "film's_density_g/cm³": 6.77}, "charge": "+1", "hydrogen_is": "H on metal", "metals_about_the_vacant_site_in_the_perfect_film": "In3", "atoms_within_4_Å_of_the_defect_or_described_below,_by_their_numbers_in_this_cell,_xyz_in_Å": "the vacant site: 0.03 0.05 -0.06; H 179: 0.00 0.00 0.00; In 23: 0.94 -1.08 1.38; In 69: -1.38 -1.33 -1.04; In 28: -0.25 1.92 -1.65; O 167: -0.24 -2.72 0.36; O 116: -1.58 0.38 -2.35; O 130: 2.45 -1.45 -0.01; O 102: -2.84 -0.89 0.36; O 166: 1.52 2.60 -0.80; O 170: -1.59 2.66 -0.28; O 75: -0.49 -0.82 2.99; O 105: 1.97 0.58 2.42; In 64: 2.21 2.13 1.08; O 147: 0.05 -2.22 -2.37; O 93: 0.92 0.90 -3.18; O 178: 0.13 2.63 2.39; In 38: -2.44 -1.06 2.40; In 68: 1.74 -3.04 -1.26; In 37: -1.94 2.70 1.77; In 35: 3.60 -0.33 -1.25", "atoms": [{"line": "O 1s of atom 147", "is": "the most changed O within 4 Å", "neighbours_(and_how_many_O_each_metal_has)": "In at 2.04 Å (5 O), In at 2.14 Å (5 O), In at 2.18 Å (5 O), In at 2.19 Å (6 O)", "from_the_defect_Å": 3.24, "in_the_perfect_film": "In at 2.06 Å (5 O), In at 2.14 Å (6 O), In at 2.16 Å (5 O), In at 2.18 Å (6 O)", "moved_from_there_Å": 0.05, "initial-state_shift_in_r²SCAN_eV": 0.34, "of_which_the_change_from_the_perfect_film_eV": 0.2, "shift_with_the_hole_eV": {"r²SCAN": 0.43, "LAK": 0.4, "HSE06": 0.45}}, {"line": "In 3d of atom 23", "is": "the nearest metal to an H on metal", "neighbours": "O at 2.08, 2.16, 2.17, 2.21 and 2.26 Å; H at 1.98 Å; nearest metal In at 3.30 Å", "from_the_defect_Å": 1.98, "in_the_perfect_film": "O at 2.08, 2.10, 2.17, 2.20, 2.23 and 2.28 Å; nearest metal In at 3.31 Å", "moved_from_there_Å": 0.05, "initial-state_shift_in_r²SCAN_eV": -0.01, "of_which_the_change_from_the_perfect_film_eV": 0.4, "shift_with_the_hole_eV": {"r²SCAN": -0.16, "LAK": -0.16, "HSE06": -0.18}}], "other_atoms_within_4_Å": {"columns": "the atom (and its neighbours), its distance from the defect in Å, its initial-state shift in r²SCAN, and the change in that from the perfect film, in eV", "rows": ["In 69 (5 O and 1 H, was 6 O) 2.18 -0.04 0.31", "In 28 (5 O) 2.47 0.13 0.47", "O 167 (In4) 2.76 0.19 0.14", "O 116 (In3, was In4) 2.82 0.06 -0.02", "O 130 (In3) 2.85 -0.15 0.10", "O 102 (In3) 3.00 -0.20 -0.06", "O 166 (In3) 3.05 0.15 0.11", "O 170 (In3) 3.08 -0.25 -0.14", "O 75 (In4) 3.14 0.53 0.00", "O 105 (In4) 3.17 0.27 0.03", "In 64 (5 O) 3.22 0.31 0.03", "O 93 (In4) 3.36 0.11 0.04", "O 178 (In4) 3.55 0.04 -0.02", "In 38 (5 O) 3.58 -0.05 -0.13", "In 68 (6 O) 3.72 -0.03 0.09", "In 37 (5 O) 3.76 -0.09 -0.12", "In 35 (5 O) 3.78 0.04 0.03"]}, "initial-state_shifts_in_r²SCAN_of_the_cell's_107_O": {"mean_change_from_the_perfect_film_of_the_11_within_4_Å_eV": 0.03, "greatest_eV": {"here": 0.98, "at_the_same_sites_in_the_perfect_film": 0.89}, "number_over_+0.8_eV": {"here": 3, "at_the_same_sites_in_the_perfect_film": 2}}, "rough_addition_to_the_shifts_beside_the_defect_if_it_were_alone,_with_no_background_or_free_carriers,_as_a_point_charge_in_the_film's_calculated_static_permittivity_eV": 0.15, "mean_seconds_for_one_hole_on_16_vCPUs,_with_the_last_two_starting_from_r²SCAN's_orbitals": {"the start in PBEsol": 276, "r²SCAN": 348, "LAK": 529, "HSE06": 2188}, "run_times": ["r²SCAN ground state, with core levels and field gradients, in VASP, 2 runs (180 atoms): 507 to 587 s each on 16 vCPUs (AMD EPYC, Intel Xeon).", "single points with a core hole in r²SCAN, then LAK, then HSE06, in VASP, 2 runs (180 atoms): 2,948 to 3,735 s each on 16 vCPUs (AMD EPYC, Intel Xeon).", "LAK ground state, with core levels and field gradients, in VASP (180 atoms): 984 s on 16 vCPUs (AMD EPYC).", "HSE06 ground state, with core levels and field gradients, in VASP (180 atoms): 3,087 s on 16 vCPUs (AMD EPYC)."]}